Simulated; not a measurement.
{"title": "Diffusion of V through Mo₃Si, by Mo vacancies", "series": ["Guests in Mo₃Si, on the Mo site", "V in silicides, on a metal's site"], "method": "Plane-wave PAW DFT in our DFT code, in a neutral periodic cell of the ideal crystal, of fixed size, at 0 K, with no zero-point energy or spin–orbit coupling. The learned potential PET-MAD-S 1.6 proposed starting structures, and gives none of the values. r²SCAN relaxed them with quicker settings: a 2×2×2 k-mesh, a smearing of 0.2 eV, coarser grids, larger cores for a host's late metals, and plane waves that fade out around 390 eV. r²SCAN's energies are single points at those structures, on a 5×5×5 mesh (interpolated from a coarser one) with that cutoff at 450 eV and a search for lower electronic and magnetic states, and are extrapolated from a smearing of 0.1 eV to none. PBEsol, RPBE and optB86b-vdW gave single points on the coarse mesh, with spin only where r²SCAN has moments and with those structures stretched to each one's own lattice, and take r²SCAN's correction for the mesh.", "search": "The potential found 8 forms and tried 63 paths between them. r²SCAN then made 9 relaxations, screened the saddles that could matter by single points, and made 5 climbing-image elastic bands, from bent starts. No saddle's vibrations were calculated. The search allows one vacancy, within 4.6 Å of the guest, and at most one host atom on a wrong site, so it leaves out clusters of vacancies. This is diffusion through the perfect lattice, while in a real film grain boundaries are often much faster.", "definitions": "The migration barrier is the highest saddle of the lowest path found on which the guest can travel without end, over the defect's lowest form. The pair has to travel as a whole, so the vacancy must also get round the guest, or leave it and come back. A binding energy is positive where the two attract. The activation energies are the highest saddle over the lone guest on its site, with and without the cost of making the vacancy, and hold at low temperature while few guests are paired. But where a vacancy costs less than the binding energy, most guests on these sites are paired in equilibrium, so the one with equilibrium vacancies counts from the pair, and equals the migration barrier. Clusters aren't allowed for. A guest that prefers another sort of site has to pay that difference too. A removed host atom goes to a reservoir at either of two limits. Each is where the host meets that pure element (body-centred cubic Mo; diamond-cubic Si) or, if that comes first, where the other element's vacancies cost nothing. Each method has its own limits, which are named as in r²SCAN. These are outer bounds, which ignore antisites, the host's other compounds and any that the guest would form. A relaxation volume is by how much the defect would swell a free crystal, and directions are on the conventional cell's three axes.", "known_errors": "Against measurements, the main method's activation energies with equilibrium vacancies, taken at a pure element's chemical potential or midway between the two and not at these records' narrower limits, were 51% off on average (2.25 eV, and at worst 101% too high, for Mo in MoSi₂) for 10 cases in TiC, ZrC, NbC, NiAl, MoSi₂, TiSi₂, CoSi₂ and TiN, and 9 were too high. That misses our mark for the values. The other functionals erred alike. The cell's size and the search's limits explain a part. The rest, which wasn't tested, is probably that real samples are off stoichiometry, and diffuse by clusters of defects or along boundaries. So diffusion in a real film may be many decades faster. The barrier wasn't checked apart from the other terms. In tests, a final mesh 1.6 times as dense moved 9 barriers by 0.01 eV on average (0.4% of their size, and 0.03 eV at most), and 21 vacancies' formation energies by 0.03 eV on average (1.4% of their size, and 0.13 eV at most). Cells of twice the size moved 14 barriers by 0.09 eV on average (3.0% of their size, and 0.39 eV at most), and 12 vacancies' formation energies by 0.07 eV on average (2.3% of their size, and 0.29 eV at most). VASP in our DFT code's place moved 7 barriers by 0.01 eV on average (0.3% of their size, and 0.02 eV at most), and 4 vacancies' formation energies by 0.01 eV on average (0.3% of their size, and 0.02 eV at most). The search can miss a lower path or form. Of 53 routes that a test searched again, twice as hard and with other potentials, 4 ended with a saddle or a resting form over 0.1 eV lower, and 2 with one that much higher, by up to 23% of the barrier. Binding energies are less sure in proportion. The denser mesh moved 7 of them by 0.03 eV on average (9% of their size, and 0.06 eV at most), and the larger cells moved 10 by 0.04 eV (10%, and 0.14 eV at most).", "host": {"name": "Mo₃Si", "structure": "Cr₃Si type (A15)", "space_group": "Pm-3n (223)", "r²SCAN lattice constants, Å": [4.884, 4.884, 4.884], "r²SCAN bulk modulus, GPa": 264, "supercell": "128 sites, at least 13.81 Å from their images", "formation energy, eV per atom": {"r²SCAN": -0.33, "PBEsol": -0.37, "RPBE": -0.31, "optB86b-vdW": -0.31}, "r²SCAN mean Bader charges, e": {"Mo": 0.21, "Si": -0.62}, "r²SCAN chemical potentials, in eV from the pure elements'": {"Mo-rich": {"Mo": 0.0, "Si": -1.32}, "Si-rich": {"Mo": -0.44, "Si": 0.0}}}, "values": {"migration barrier, eV": {"r²SCAN": 3.03, "PBEsol": 2.97, "RPBE": 2.76, "optB86b-vdW": 2.84}, "vacancy's formation energy, eV": {"against pure Mo": {"r²SCAN": 2.22, "PBEsol": 2.33, "RPBE": 2.03, "optB86b-vdW": 2.16}, "Mo-rich": {"r²SCAN": 2.22, "PBEsol": 2.33, "RPBE": 2.03, "optB86b-vdW": 2.16}, "Si-rich": {"r²SCAN": 1.78, "PBEsol": 1.83, "RPBE": 1.62, "optB86b-vdW": 1.75}}, "activation energy with equilibrium vacancies, eV": {"Mo-rich": {"r²SCAN": 5.29, "PBEsol": 5.34, "RPBE": 4.82, "optB86b-vdW": 5.03}, "Si-rich": {"r²SCAN": 4.85, "PBEsol": 4.84, "RPBE": 4.42, "optB86b-vdW": 4.62}}, "binding energy of the lowest pair, eV": {"r²SCAN": -0.04, "PBEsol": -0.04, "RPBE": -0.03, "optB86b-vdW": -0.04}, "activation energy at a fixed concentration of vacancies, eV": {"r²SCAN": 3.07, "PBEsol": 3.01, "RPBE": 2.8, "optB86b-vdW": 2.87}, "r²SCAN binding energy of a pair 4.57 Å apart, eV": -0.04, "the path's highest hop that moves the guest": {"in which": "the guest moves 3.03 Å", "its top over the lowest pair, eV": {"r²SCAN": 3.03, "PBEsol": 2.97, "RPBE": 2.76, "optB86b-vdW": 2.84}}, "directions": "That barrier is for travel in all three dimensions.", "agreement": "r²SCAN, PBEsol, RPBE and optB86b-vdW put the migration barrier from 2.76 to 3.03 eV, a spread of 9% of r²SCAN's value."}, "rates": {"about": "Each is log₁₀ of a rate in s⁻¹, as ν exp(−E/kT) with that functional's energy. ν is 5.5 THz, the frequency in a sine-shaped well of the limiting hop's r²SCAN height, length and mass. That leaves out the entropy and the number of equivalent hops, which can add two or more decades, and an error of 0.1 eV is 0.75 decades at 400 °C.", "one pair's passages over the highest saddle": {"100 °C": {"r²SCAN": -28.2, "PBEsol": -27.4, "RPBE": -24.6, "optB86b-vdW": -25.6}, "400 °C": {"r²SCAN": -10.0, "PBEsol": -9.5, "RPBE": -7.9, "optB86b-vdW": -8.5}, "800 °C": {"r²SCAN": -1.5, "PBEsol": -1.2, "RPBE": -0.2, "optB86b-vdW": -0.6}}}, "the lowest form, in r²SCAN": {"form": "The guest is on a site of Mo, 0.03 Å from its centre. Empty site: Mo (4.6 Å from the guest).", "guest's nearest atoms' distances, Å": {"Mo": [2.4, 2.4, 2.95, 2.96, 2.96, 2.96, 2.99, 3.0, 3.0, 3.06], "Si": [2.7, 2.7, 2.7, 2.72]}, "guest's Bader charge, e": 0.86, "guest's Bader volume, Å³": 10.2, "guest's moment, μB": 0.0, "relaxation volume, Å³": -8.4, "atoms around the guest (x y z from it, Å)": "Mo -2.39 0.02 -0.01; Mo 2.40 0.00 0.00; Si -1.21 0.03 2.41; Si -1.19 0.01 -2.42; Si 1.21 2.41 -0.02; Si 1.21 -2.43 -0.04; Mo 1.22 1.13 -2.44; Mo -1.22 -2.40 -1.23; Mo 1.22 -1.19 2.42; Mo -1.22 -2.41 1.22; Mo 1.22 1.24 2.43; Mo -1.21 2.45 -1.23; Mo -1.21 2.46 1.21; Mo 1.21 -1.38 -2.44"}, "the highest saddle, in r²SCAN": {"on a hop in which": "the guest moves 3.03 Å", "guest's nearest atoms' distances, Å": {"Si": [2.4, 2.4], "Mo": [2.41, 2.42, 2.5, 3.03, 3.04]}, "guest's Bader charge, e": 0.7, "guest's Bader volume, Å³": 11.8, "guest's moment, μB": 0.14, "relaxation volume, Å³": -4.4, "atoms around the guest (x y z from it, Å)": "Si 0.85 1.80 -1.34; Si -1.80 -0.86 1.34; Mo 1.89 -0.78 -1.28; Mo 0.78 -1.89 1.29; Mo -1.77 1.76 0.00; Mo 0.77 2.67 1.21; Mo -2.68 -0.77 -1.20; Mo -1.64 1.63 -2.43; Mo -1.64 1.63 2.44; Si 3.17 -0.76 1.22; Si 0.76 -3.18 -1.21"}, "path": {"about": "Energies here are r²SCAN's with the quicker settings, over form A, which is the lowest with the final ones. These hops can be repeated without end, and each round advances the guest by 2.44 Å along [0 1 0] on average.", "forms": {"A": {"energy, eV": 0.0, "form": "The guest is on a site of Mo, 0.03 Å from its centre. Empty site: Mo (4.6 Å from the guest)."}, "B": {"energy, eV": 0.1, "form": "The guest is on a site of Mo, 0.03 Å from its centre. Empty site: Mo (3.0 Å from the guest)."}}, "hops": [{"from": "A", "to": "B", "in which": "an atom of Mo moves 2.08 Å", "top, eV": 1.45}, {"from": "B", "to": "B", "in which": "the guest moves 3.03 Å", "top, eV": 3.02}, {"from": "B", "to": "B", "in which": "an atom of Mo moves 3.01 Å", "top, eV": 2.92}, {"from": "B", "to": "B", "in which": "the guest moves 3.03 Å", "top, eV": 3.02}, {"from": "B", "to": "B", "in which": "an atom of Mo moves 2.07 Å", "top, eV": 1.45}, {"from": "B", "to": "A", "in which": "an atom of Mo moves 2.08 Å", "top, eV": 1.45}]}, "run_times": ["r²SCAN relaxation of the perfect supercell, in our DFT code (128 atoms): 153 s on 16 vCPUs (Intel Xeon).", "r²SCAN single points at the full cutoff, on the fine mesh with a search for lower electronic states, and on the coarse mesh, in our DFT code, 6 runs (127 to 128 atoms): 31 to 59 s each on one H100.", "single points in PBEsol, RPBE, optB86b-vdW, in our DFT code, 4 runs (127 to 128 atoms): 12 to 45 s each on one H100.", "relaxations of a reference crystal or molecule in each functional, in our DFT code, 8 runs (1 to 8 atoms): 5 to 21 s each on 8 vCPUs (AMD EPYC).", "a search for forms and paths with the learned potential PET-MAD-S 1.6, which only proposes structures (127 atoms): 716 s on 8 vCPUs (Intel Xeon).", "a stretch of the search for the lowest path, which is many r²SCAN relaxations and elastic bands, in our DFT code (127 atoms): 308 s on one H100.", "a search for single sites' forms with the learned potential PET-MAD-S 1.6, which only proposes structures, 2 runs (127 to 128 atoms): 124 to 691 s each on 4 vCPUs (AMD EPYC).", "r²SCAN relaxations of one site, in our DFT code, 2 runs (127 to 128 atoms): 131 to 541 s each on 8 vCPUs (AMD EPYC, AMD EPYC 9755)."]}